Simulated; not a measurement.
{"material": "amorphous SiO₂/largely crystalline HfO₂ with an oxide layer of 75% Ti and 25% In", "family": "dipole layers between amorphous silica and largely crystalline hafnia", "design": {"dopant": "In", "codopant": "Ti", "share": 75}, "added_cations_1e14_per_cm2": {"In": 1.81, "Ti": 5.44}, "method": "Learned potentials made this structure. NEP89 quenched the two films, and PET-MAD relaxed them, and then, with every mass set to 25 u, melted the middle of the stack at 5000 K, held it at 3200 K for 4.5 ps, cooled it to 1400 K in 9 ps and then to 100 K, and relaxed it. r²SCAN at 500 eV (PAW, Γ point, dipole correction) then relaxed it for up to 12 steps, towards 0.12 eV/Å. Atoms tagged 0 stayed where the potentials put them, and those tagged 2 moved as one body. The undoped stacks' and crystalline oxides' values were calculated beforehand in the DFT code, with the same PAW files. A threshold shift is the vacuum step of a blank, which is the same stack with a layer of HfO₂, less this stack's.", "check_against_measurements": "This method missed its check: for six elements, differences between mean shifts were 0.32 V off, where 0.25 was allowed and predicting no change gives 0.44. That supports a large change's direction, and not its size. The other quantities are unchecked. No measured shift was compared for In. Measured with Ti alone, in other stacks: about +0.25 V for 1 nm of its oxide (Maeng et al., Applied Physics Letters 96, 082905, 2010).", "limits": "There is no silicon channel, gate metal or fixed charge, and the layer was put at the interface by hand. The potentials have no explicit long-range electrostatics. PET-MAD's energies favour large dipoles more than r²SCAN's do, so it probably exaggerates differences between layers. The slab's free faces can set its gap. The melt's height is fixed by an assumed volume for each oxide, which the added thickness mostly repeats.", "note": "This is one small glass. Its step scatters from glass to glass by 0.6 to 1.2 V, depending on the layer, so only the mean of many is a prediction. A state's shares are as the DFT code divides it among the atoms, and another division would give other shares.", "zero_of_the_shifts": "The blank only adds HfO₂ to HfO₂, which should shift nothing, yet its vacuum step lies 0.26 ± 0.05 V from that of the stack with no layer, for an unknown cause. So the zero of these shifts is unsure by about that much, and those from the blank were mostly more negative than the measured ones. This layer's mean shift is negative from the blank and positive from the stack with no layer, so the calculation doesn't show which way it moves a threshold.", "threshold_shift_of_all_cells_V": {"mean": -0.133, "standard_error": 0.06, "cells": 127, "mean_from_the_stack_with_no_layer": 0.128}, "r2SCAN": {"vacuum_step_hafnia_less_silica_eV": -0.952, "slab_gap_eV": 3.106, "highest_filled_state_shares": {"Si": 0.0, "O": 0.95, "Hf": 0.05, "In": 0.0, "Ti": 0.0}, "lowest_empty_state_shares": {"Si": 0.0, "O": 0.24, "Hf": 0.03, "In": 0.06, "Ti": 0.67}, "threshold_shift_V": -0.98, "largest_force_left_eV_per_angstrom": 0.068, "dopants": {"In": {"effective_coordination_number": 4.3, "oxygen_bond_angstrom": 2.132, "share_of_its_oxygens_on_Si": 0.11, "share_of_its_oxygens_on_Hf": 0.78}, "Ti": {"effective_coordination_number": 4.12, "oxygen_bond_angstrom": 1.849, "share_of_its_oxygens_on_Si": 0.35, "share_of_its_oxygens_on_Hf": 0.57}}, "Si_O_Si_bridges": 44, "oxygens_on_one_Si": 8, "O_O_bonds": 0}, "structure_from_the_learned_potentials": {"cell_angstrom": [10.5, 10.5, 29.0], "elements": "Si O O O O Si Si O O O Si O Si O O Si Si O Si Si O O O O O O O Si O O Si O O O O O O O Si O Si Si O O Si O Si O O O O Si O O O O Si O O O Si O O Si O O Si O O Si Si Si O Hf Hf O O O O O O O O Hf O Hf O O O O O Hf O Hf O Hf O O O O O Hf Hf O O Hf Hf O O O O O Hf Hf O O O O Hf Hf O O O O Hf Hf O O O O Hf Hf O O Hf Hf O Hf Hf O O O Hf O O In O O Ti Ti O O Ti O O O O Ti O O O In O O Ti O Ti", "tags": "00000101101101110010101010110010110000110110010101101101111000011010010022122212111111222121212112212111221211122211112212211211122222211221221111111111111111111111111", "positions_angstrom": [[2.89, 8.423, 5.833], [7.888, 6.806, 6.181], [8.286, 2.009, 7.159], [9.665, 8.575, 5.685], [4.387, 8.602, 5.257], [2.882, 4.305, 14.39], [6.776, 9.222, 8.714], [4.232, 3.56, 9.799], [3.291, 5.174, 13.078], [8.072, 8.752, 7.85], [0.392, 0.227, 12.41], [10.012, 3.747, 10.002], [1.938, 3.24, 6.9], [7.222, 10.374, 9.744], [3.066, 0.275, 14.977], [9.362, 5.292, 9.898], [1.843, 8.073, 8.374], [3.144, 2.26, 6.42], [0.702, 7.765, 11.16], [1.388, 6.0, 6.375], [7.91, 5.198, 10.572], [4.971, 0.527, 5.668], [10.277, 0.635, 13.909], [1.742, 9.541, 5.475], [6.466, 6.884, 12.003], [8.966, 5.626, 8.369], [10.18, 6.601, 10.557], [7.19, 5.423, 11.986], [0.643, 9.047, 7.833], [0.4, 2.81, 6.596], [0.172, 2.208, 10.077], [2.182, 4.626, 6.137], [4.413, 1.673, 13.091], [6.263, 4.12, 12.292], [7.006, 9.18, 5.422], [5.868, 2.868, 6.112], [1.496, 6.551, 7.906], [10.315, 5.756, 6.077], [2.962, 1.281, 13.69], [6.154, 7.974, 9.603], [8.16, 8.385, 6.256], [6.417, 0.284, 11.097], [5.774, 1.753, 10.605], [10.125, 0.452, 6.205], [8.85, 5.644, 6.746], [2.298, 2.821, 13.972], [0.329, 9.528, 6.295], [1.731, 2.489, 10.6], [4.987, 1.571, 8.171], [4.242, 4.251, 15.323], [4.081, 7.13, 11.265], [9.874, 1.693, 7.177], [10.2, 1.214, 11.29], [1.988, 0.535, 12.607], [2.157, 7.042, 5.397], [5.519, 9.469, 11.536], [5.536, 7.862, 11.105], [2.418, 5.119, 10.63], [0.155, 9.157, 11.875], [5.635, 9.435, 7.587], [4.702, 1.822, 6.579], [6.578, 3.609, 8.473], [3.113, 8.473, 7.45], [2.922, 6.118, 11.811], [7.182, 4.831, 15.546], [1.97, 3.516, 8.485], [2.627, 3.678, 9.934], [10.328, 1.296, 8.662], [8.047, 4.34, 6.282], [5.461, 2.662, 9.272], [7.188, 3.207, 7.004], [5.518, 9.542, 5.974], [3.516, 2.124, 21.915], [0.016, 0.654, 23.308], [0.774, 6.936, 16.051], [7.012, 2.123, 21.919], [5.261, 4.611, 23.685], [5.267, 7.052, 23.736], [5.15, 8.671, 19.975], [5.268, 9.86, 23.681], [10.458, 3.709, 18.14], [5.357, 6.043, 19.773], [8.825, 8.642, 20.089], [3.562, 9.951, 19.423], [0.459, 1.285, 18.854], [0.155, 5.086, 19.657], [0.013, 4.652, 21.728], [0.01, 7.375, 21.923], [0.021, 9.903, 21.724], [1.4, 2.197, 16.273], [1.769, 9.858, 23.679], [5.484, 7.474, 18.255], [3.513, 4.652, 21.729], [3.417, 5.226, 19.728], [0.014, 2.126, 21.922], [7.014, 4.864, 19.539], [1.823, 9.072, 20.136], [3.514, 7.373, 21.925], [8.762, 4.611, 23.683], [8.843, 5.977, 19.839], [7.018, 7.371, 21.916], [1.828, 2.687, 18.166], [8.767, 7.487, 18.423], [1.719, 6.164, 20.046], [1.768, 1.799, 23.731], [3.517, 0.653, 23.306], [5.242, 2.176, 18.626], [8.76, 7.056, 23.743], [7.492, 9.659, 15.258], [5.148, 1.865, 16.577], [8.523, 3.385, 19.958], [3.52, 9.898, 21.724], [7.014, 5.905, 23.312], [8.762, 3.241, 22.21], [5.262, 3.538, 20.092], [2.776, 7.562, 15.971], [3.495, 6.755, 18.27], [0.793, 8.92, 15.57], [7.013, 0.656, 23.31], [8.764, 8.491, 22.208], [3.304, 1.431, 18.776], [1.762, 4.608, 23.684], [8.768, 9.864, 23.676], [7.072, 8.855, 18.096], [9.08, 2.095, 18.495], [1.764, 8.489, 22.207], [0.077, 6.557, 17.872], [8.866, 0.635, 19.881], [3.315, 4.213, 17.91], [5.262, 1.804, 23.738], [5.263, 3.243, 22.21], [5.267, 8.489, 22.209], [1.758, 7.05, 23.737], [7.015, 9.901, 21.727], [0.009, 5.904, 23.313], [7.113, 10.146, 19.663], [1.806, 3.602, 20.05], [1.765, 3.241, 22.208], [3.511, 5.903, 23.315], [9.462, 6.767, 15.328], [8.762, 1.804, 23.737], [7.015, 4.649, 21.728], [0.094, 9.922, 19.486], [5.34, 0.622, 19.881], [1.758, 8.197, 9.97], [9.423, 9.86, 15.722], [7.146, 0.886, 12.398], [9.323, 1.48, 16.424], [8.711, 5.206, 14.756], [5.923, 3.549, 15.95], [8.401, 5.516, 13.04], [4.482, 9.41, 17.381], [3.609, 5.915, 16.619], [2.013, 9.85, 17.834], [9.893, 3.802, 14.827], [6.486, 3.72, 17.819], [7.185, 6.324, 18.048], [6.104, 2.36, 12.898], [6.633, 2.519, 14.583], [1.939, 5.234, 15.393], [9.757, 9.206, 17.773], [6.171, 10.499, 16.457], [7.119, 1.15, 18.174], [5.188, 6.544, 16.412], [2.645, 9.448, 16.257], [1.639, 7.018, 12.267], [10.499, 2.161, 15.2]]}, "structure_after_r2SCAN": {"cell_angstrom": [10.5, 10.5, 29.0], "elements": "Si O O O O Si Si O O O Si O Si O O Si Si O Si Si O O O O O O O Si O O Si O O O O O O O Si O Si Si O O Si O Si O O O O Si O O O O Si O O O Si O O Si O O Si O O Si Si Si O Hf Hf O O O O O O O O Hf O Hf O O O O O Hf O Hf O Hf O O O O O Hf Hf O O Hf Hf O O O O O Hf Hf O O O O Hf Hf O O O O Hf Hf O O O O Hf Hf O O Hf Hf O Hf Hf O O O Hf O O In O O Ti Ti O O Ti O O O O Ti O O O In O O Ti O Ti", "tags": "00000101101101110010101010110010110000110110010101101101111000011010010022122212111111222121212112212111221211122211112212211211122222211221221111111111111111111111111", "positions_angstrom": [[2.89, 8.423, 5.833], [7.888, 6.806, 6.181], [8.286, 2.009, 7.159], [9.665, 8.575, 5.685], [4.387, 8.602, 5.257], [2.996, 4.241, 14.309], [6.776, 9.222, 8.714], [4.238, 3.542, 9.808], [3.358, 5.136, 13.002], [8.072, 8.752, 7.85], [0.466, 0.189, 12.369], [9.995, 3.732, 10.004], [1.938, 3.24, 6.9], [7.247, 10.376, 9.722], [3.188, 0.215, 14.884], [9.358, 5.282, 9.896], [1.843, 8.073, 8.374], [3.144, 2.26, 6.42], [0.721, 7.733, 11.153], [1.388, 6.0, 6.375], [7.892, 5.2, 10.538], [4.971, 0.527, 5.668], [10.376, 0.582, 13.87], [1.742, 9.541, 5.475], [6.501, 6.889, 12.008], [8.966, 5.626, 8.369], [10.188, 6.582, 10.554], [7.209, 5.421, 11.972], [0.643, 9.047, 7.833], [0.4, 2.81, 6.596], [0.182, 2.206, 10.076], [2.182, 4.626, 6.137], [4.528, 1.595, 13.018], [6.277, 4.127, 12.281], [7.006, 9.18, 5.422], [5.868, 2.868, 6.112], [1.496, 6.551, 7.906], [10.315, 5.756, 6.077], [3.066, 1.221, 13.61], [6.164, 7.979, 9.606], [8.16, 8.385, 6.256], [6.464, 0.288, 11.081], [5.812, 1.747, 10.584], [10.125, 0.452, 6.205], [8.85, 5.644, 6.746], [2.429, 2.762, 13.882], [0.329, 9.528, 6.295], [1.731, 2.525, 10.61], [4.987, 1.571, 8.171], [4.375, 4.185, 15.204], [4.111, 7.155, 11.273], [9.874, 1.693, 7.177], [10.25, 1.182, 11.274], [2.068, 0.492, 12.529], [2.157, 7.042, 5.397], [5.573, 9.479, 11.547], [5.571, 7.872, 11.118], [2.45, 5.159, 10.567], [0.186, 9.124, 11.863], [5.635, 9.435, 7.587], [4.702, 1.822, 6.579], [6.578, 3.609, 8.473], [3.113, 8.473, 7.45], [2.96, 6.117, 11.78], [7.342, 4.777, 15.508], [1.97, 3.516, 8.485], [2.636, 3.693, 9.926], [10.328, 1.296, 8.662], [8.047, 4.34, 6.282], [5.469, 2.658, 9.272], [7.188, 3.207, 7.004], [5.518, 9.542, 5.974], [3.642, 2.068, 21.816], [0.141, 0.597, 23.209], [0.914, 6.874, 15.963], [7.137, 2.067, 21.821], [5.386, 4.555, 23.586], [5.392, 6.996, 23.637], [5.277, 8.611, 19.869], [5.393, 9.804, 23.582], [10.582, 3.634, 18.039], [5.48, 5.986, 19.675], [8.952, 8.587, 19.988], [3.689, 9.883, 19.326], [0.586, 1.212, 18.749], [0.274, 5.019, 19.557], [0.138, 4.595, 21.629], [0.136, 7.318, 21.824], [0.147, 9.846, 21.625], [1.512, 2.122, 16.172], [1.894, 9.801, 23.58], [5.612, 7.406, 18.15], [3.639, 4.596, 21.63], [3.545, 5.151, 19.63], [0.139, 2.07, 21.823], [7.14, 4.816, 19.459], [1.948, 9.015, 20.038], [3.64, 7.316, 21.826], [8.887, 4.555, 23.585], [8.971, 5.928, 19.759], [7.144, 7.314, 21.818], [1.949, 2.612, 18.066], [8.898, 7.414, 18.334], [1.845, 6.086, 19.939], [1.894, 1.743, 23.632], [3.642, 0.597, 23.207], [5.352, 2.113, 18.54], [8.886, 6.999, 23.644], [7.631, 9.633, 15.149], [5.284, 1.82, 16.484], [8.658, 3.338, 19.87], [3.646, 9.841, 21.626], [7.14, 5.848, 23.213], [8.888, 3.185, 22.111], [5.381, 3.478, 19.997], [2.918, 7.479, 15.864], [3.618, 6.688, 18.17], [0.942, 8.85, 15.468], [7.138, 0.599, 23.212], [8.889, 8.435, 22.109], [3.423, 1.354, 18.671], [1.887, 4.551, 23.585], [8.894, 9.808, 23.577], [7.198, 8.794, 17.992], [9.2, 2.031, 18.421], [1.889, 8.432, 22.109], [0.194, 6.472, 17.772], [8.99, 0.575, 19.795], [3.456, 4.125, 17.81], [5.387, 1.748, 23.639], [5.389, 3.187, 22.111], [5.392, 8.433, 22.11], [1.883, 6.993, 23.638], [7.14, 9.844, 21.628], [0.135, 5.847, 23.214], [7.234, 10.082, 19.568], [1.932, 3.533, 19.942], [1.89, 3.185, 22.109], [3.637, 5.846, 23.216], [9.614, 6.711, 15.222], [8.888, 1.748, 23.638], [7.141, 4.592, 21.63], [0.213, 9.862, 19.399], [5.46, 0.56, 19.786], [1.776, 8.18, 9.968], [9.559, 9.777, 15.643], [7.253, 0.901, 12.337], [9.424, 1.405, 16.362], [8.844, 5.15, 14.674], [6.05, 3.514, 15.893], [8.468, 5.479, 12.971], [4.626, 9.321, 17.262], [3.735, 5.838, 16.535], [2.153, 9.766, 17.725], [10.025, 3.748, 14.711], [6.604, 3.669, 17.742], [7.317, 6.262, 17.964], [6.196, 2.348, 12.87], [6.783, 2.479, 14.526], [2.055, 5.152, 15.319], [9.894, 9.132, 17.679], [6.306, 10.444, 16.371], [7.24, 1.093, 18.094], [5.33, 6.429, 16.325], [2.783, 9.367, 16.154], [1.663, 6.985, 12.254], [10.582, 2.1, 15.142]]}, "run_times": ["melt and quench of 2 cells with the learned potential PET-MAD, 64 runs (167 atoms): 2,274 to 6,223 s each on 4 vCPUs (AMD EPYC, Intel Xeon).", "r²SCAN relaxation, 128 runs (167 atoms): 106 to 886 s each on 16 vCPUs (AMD EPYC, Intel Xeon).", "HSE06 single point, 4 runs (167 atoms): 436 to 831 s each on 16 vCPUs (AMD EPYC, Intel Xeon)."]}